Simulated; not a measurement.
{"formula": "ScZr3", "space_group": "P6_3/mmc", "property": "orbital make-up of the electronic states", "method": {"name": "r²SCAN, with Löwdin's projections of the states", "program": "our DFT code", "known_error": "In our tests on 61 crystals, our DFT code and VASP agreed within 0.05 eV on a centre and 1 point on a share nine times in ten, but another choice of orbitals often changes a share by 10 to 60% of itself, and typically moves a centre by 0.1 eV, or by 0.3 for an early metal's d and 0.7 for a metal's p."}, "notes": ["Our DFT code projects the states on free atoms' orbitals, made orthogonal by Löwdin's method, and our own script averages over energy, so counts and shares are approximate.", "A shell's centre is the mean energy of the middle 80% of its filled states, over all its element's atoms, and its marks are the means around their 10% and 90% points. Its count includes its share of the bonds, so a formally empty shell has one too.", "Energies are from the Fermi level, and states are counted down to −17 eV. A shell may have gaps between its marks, so its centre is a mean and needn't be a level. Weight in a distant band can pull a mark far out, and the centre too.", "Densities of states are of both spins, and are converged to about 5%, except beside narrow peaks and in dips. Those at the Fermi level are averaged over about 0.1 eV, so beside a steep edge they take in its tail.", "The rest of the states lies in shells that aren't named, such as most elements' outer s, or in no orbital, as between the atoms. Most metals' empty p shells aren't projected on, so their neighbours' counts and shares take in part of that weight.", "The d shell of Sc is wide enough to take in part of the neighbours' states, so its weight in the filled states and at the Fermi level can be too high."], "structure": {"cell": {"a": 6.519, "c": 5.121}, "sites": [["Sc", "2c", "1/3", "2/3", 0.25], ["Zr", "6h", 0.8326, 0.6652, 0.25]], "relaxed_in": "r²SCAN", "starting_structure": "a calculated one from the Materials Project"}, "values": {"filled_shells": {"Sc 3d": {"electrons_per_atom": 1.8, "centre_eV": -1.21, "lower_mark_eV": -2.4, "upper_mark_eV": -0.3}, "Zr 4d": {"electrons_per_atom": 3.1, "centre_eV": -1.27, "lower_mark_eV": -2.5, "upper_mark_eV": -0.3}}, "states_at_the_fermi_level_per_eV_per_atom": 0.7, "mean_states_per_eV_per_atom_in_ranges_from_the_fermi_level": {"−1.5 to 0 eV": 1.26, "−0.3 to 0 eV": 0.79, "0 to 0.3 eV": 0.71, "0 to 1.5 eV": 1.38}, "shares_at_the_fermi_level_percent": {"Zr 4d": 69, "Sc 3d": 19, "the rest": 12}, "states_at_the_fermi_level_per_eV_per_atom_of_its_element": {"Sc 3d": 0.53, "Zr 4d": 0.65}}, "ground_state": {"method": "r²SCAN", "program": "our DFT code", "energy_above_hull_meV_per_atom": 7, "magnetic_order": "none"}, "notes_on_the_results": {"notes": ["Within 1.5 eV of the Fermi level the density of states, per eV and atom and averaged over about 0.1 eV, is highest (1.98) at the upper end of that range. Within 1.5 eV of the Fermi level it is lowest (0.64) at +0.30 eV."]}, "run_times": {"this_property": ["Our DFT code, r²SCAN single point with density of states (8 atoms, 7×7×7 k-mesh, 1,872-point k-mesh for the density of states): 35 s on 4 vCPUs (AMD EPYC)."]}}